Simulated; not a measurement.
{"material": "amorphous Si₅₉Ge₃₂B₉ oxide", "family": "silicate glasses and oxynitrides", "design": {"base": "Si", "second": "B", "second_percent": 9, "third": "Ge", "third_percent": 32, "fourth": null, "fourth_percent": 0, "nitrogen": 0}, "nominal_atomic_percent": {"B": 3.05, "Ge": 10.83, "O": 66.16, "Si": 19.97}, "method": "One cell of this glass, which learned potentials quenched from the melt and DFT then relaxed. One cell's values scatter about the glass's. Springs kept the hot anions from pairing. So fast a quench leaves more disorder than a real glass has, and the composition may really crystallise or unmix. VASP then calculated the cells in r²SCAN+rVV10 at one k-point, without spin. A cell counts as relaxed if no force is over 0.15 eV/Å. A learned potential proposes how the ions follow a strain or a field, and directions in which it slides are pinned. That can leave one cell's modulus a fifth too high. The moduli are Voigt's averages, an upper bound. Neighbours are counted within 1.32 times the cation's usual distance to its three nearest anions, and their means are over the cations. The mean bond length averages each kind of bond's median. The formation energy is from the elements' crystals and molecules, whose runs had their own cutoff and k-meshes, with no correction. The electrons' responses are plain r²SCAN's. The spectrum is of independent electrons on a finer mesh, with the empty bands raised by HSE06's shift. Tauc's line is fitted where α is 30,000 to 200,000 per cm, and no gap is given where it ends well below the cells' lowest transitions. The index is at 633 nm, from ε∞ in a finite field, with that spectrum's dispersion.", "check_against_measurements": {"summary": "Against measurements on dense films and bulk glasses of oxides and oxynitrides, this method's mean error, and its root-mean-square error in a change, were: density 1% low and 5% (45 cases); Young's modulus 18% low and 21% (29 cases); index 1% high and 3% (34 cases); dielectric constant κ 3% low and 37% (76 cases); Tauc gap 13% low and 23% (31 cases, and 1 with no value). Over amorphous materials of all sorts, they were 1% high and 2% for 50 bond lengths, and 1% high and 13% for 53 coordination numbers. No formation energy or thermal conductivity was compared.", "properties": {"density": {"bar": "met", "least_change_taken_as_resolved": "12%"}, "Young's modulus": {"bar": "missed, with an error in a change of 21% (23% among films), against a bar of 11% and 64% for predicting no change", "least_change_taken_as_resolved": "26%"}, "refractive index": {"bar": "missed, with an error in a change of 4.1% among films, against a bar of 3.5% and 19% for predicting no change", "least_change_taken_as_resolved": "7%"}, "dielectric constant κ": {"bar": "missed, with an error in a change of 37% (45% among films), against a bar of 15% and 90% for predicting no change", "least_change_taken_as_resolved": "57%"}, "Tauc gap": {"bar": "missed, with an error in a change of 23%, against a bar of 9% and 39% for predicting no change", "least_change_taken_as_resolved": "26%"}, "mean bond length": {"bar": "missed, with an error in a change of 2.7% among films, against a bar of 2% and 22% for predicting no change", "least_change_taken_as_resolved": "4%"}, "mean coordination number": {"bar": "missed, with an error in a change of 13% (15% among films), against a bar of 10% and 69% for predicting no change", "least_change_taken_as_resolved": "17%"}}}, "atoms_in_the_cell": {"B": 2, "Ge": 11, "O": 65, "Si": 20}, "density_g_per_cm3": 2.594, "youngs_modulus_gpa": 49.732, "mean_coordination": 3.97, "mean_bond_length_angstrom": 1.656, "formation_energy_ev_per_atom": -2.492, "bulk_modulus_gpa": 22.905, "shear_modulus_gpa": 21.848, "failures": [], "structure_from_the_learned_potential": {"cubic_cell_side_angstrom": 11.637, "positions_angstrom": {"B": [[2.231, 8.766, 1.83], [2.877, 0.299, 4.645]], "Ge": [[4.413, 7.672, 0.215], [1.198, 10.982, 0.526], [8.38, 2.939, 5.898], [1.333, 2.042, 8.973], [10.899, 4.941, 5.105], [8.546, 4.545, 8.606], [1.283, 3.896, 6.617], [3.158, 7.912, 4.337], [2.152, 10.763, 9.196], [0.204, 7.002, 2.677], [4.243, 4.684, 11.078]], "O": [[2.691, 8.635, 5.843], [2.558, 4.676, 0.084], [2.198, 10.321, 10.891], [1.093, 2.311, 7.266], [7.429, 3.558, 4.595], [0.243, 3.391, 0.089], [4.894, 10.1, 5.813], [0.349, 6.795, 0.98], [8.117, 1.202, 5.903], [10.715, 8.293, 2.728], [8.578, 8.173, 6.378], [7.199, 6.065, 5.654], [4.344, 6.456, 10.641], [6.387, 10.677, 3.483], [7.509, 5.832, 0.863], [9.99, 3.444, 5.429], [1.749, 10.02, 1.908], [9.66, 10.133, 9.679], [0.127, 5.198, 6.652], [5.238, 9.121, 11.326], [2.572, 11.287, 5.82], [0.503, 10.391, 8.812], [11.508, 1.507, 9.766], [9.0, 1.0, 10.283], [5.198, 4.559, 5.427], [8.666, 9.509, 3.691], [11.069, 10.839, 0.629], [0.174, 5.592, 3.646], [7.268, 9.302, 1.411], [4.328, 8.944, 3.551], [2.886, 4.546, 6.517], [1.856, 7.927, 3.014], [11.449, 8.273, 10.37], [7.318, 10.567, 10.754], [9.823, 1.351, 7.804], [2.849, 8.165, 0.832], [9.709, 6.504, 11.267], [10.724, 1.544, 1.72], [7.53, 7.879, 10.825], [3.25, 9.984, 8.064], [8.652, 11.442, 1.925], [2.072, 1.298, 4.228], [3.424, 6.247, 4.484], [9.708, 6.229, 5.047], [5.179, 4.536, 0.961], [1.195, 2.99, 2.409], [2.545, 0.819, 9.119], [10.832, 9.044, 5.206], [3.217, 3.688, 3.985], [4.622, 3.617, 9.853], [10.823, 10.915, 3.234], [1.661, 3.661, 9.464], [9.469, 10.669, 6.546], [10.666, 8.583, 7.827], [7.722, 5.348, 9.91], [6.375, 5.435, 3.196], [7.739, 3.491, 7.458], [1.491, 1.056, 0.679], [9.744, 3.494, 9.372], [0.414, 5.683, 10.36], [3.959, 11.571, 3.879], [0.817, 3.497, 4.914], [7.768, 11.454, 8.311], [9.084, 5.875, 7.603], [5.29, 7.098, 1.608]], "Si": [[1.856, 2.839, 3.837], [8.747, 0.341, 7.121], [8.107, 6.38, 11.109], [6.576, 4.921, 4.689], [9.99, 1.887, 9.333], [3.667, 4.764, 5.112], [1.235, 4.378, 10.867], [0.474, 2.238, 1.192], [3.375, 10.012, 6.452], [6.085, 5.675, 1.637], [8.427, 11.184, 9.783], [6.855, 9.2, 11.48], [9.88, 9.12, 6.527], [10.286, 9.468, 3.751], [10.277, 11.625, 1.857], [4.979, 10.335, 4.182], [8.62, 6.566, 6.207], [7.716, 10.263, 2.617], [11.269, 6.847, 11.145], [10.983, 9.328, 9.226]]}}, "structure_relaxed_by_dft": {"cubic_cell_side_angstrom": 11.574, "positions_angstrom": {"B": [[2.209, 8.715, 1.815], [2.772, 0.26, 4.631]], "Ge": [[4.35, 7.6, 0.179], [1.204, 10.946, 0.535], [8.35, 2.916, 5.87], [1.359, 2.014, 8.92], [10.882, 4.901, 5.117], [8.473, 4.513, 8.582], [1.29, 3.906, 6.688], [3.146, 7.816, 4.3], [2.176, 10.702, 9.164], [0.183, 6.968, 2.666], [4.272, 4.598, 10.922]], "O": [[2.691, 8.505, 5.83], [2.581, 4.656, 0.033], [2.221, 10.268, 10.858], [1.112, 2.261, 7.207], [7.434, 3.57, 4.557], [0.26, 3.416, 0.067], [4.85, 10.034, 5.767], [0.324, 6.712, 0.973], [8.093, 1.178, 5.843], [10.65, 8.281, 2.661], [8.56, 8.157, 6.357], [7.156, 6.075, 5.616], [4.356, 6.404, 10.521], [6.319, 10.641, 3.441], [7.481, 5.847, 0.894], [9.97, 3.402, 5.442], [1.757, 9.979, 1.915], [9.595, 10.075, 9.616], [0.119, 5.197, 6.7], [5.163, 9.076, 11.264], [2.492, 11.159, 5.802], [0.508, 10.389, 8.789], [11.472, 1.493, 9.738], [8.957, 0.997, 10.239], [5.199, 4.51, 5.445], [8.611, 9.478, 3.679], [11.008, 10.79, 0.607], [0.202, 5.578, 3.66], [7.214, 9.238, 1.402], [4.279, 8.886, 3.501], [2.886, 4.557, 6.53], [1.826, 7.879, 3.005], [11.413, 8.279, 10.356], [7.256, 10.521, 10.697], [9.781, 1.372, 7.767], [2.783, 8.081, 0.809], [9.652, 6.479, 11.147], [10.649, 1.569, 1.67], [7.454, 7.843, 10.742], [3.239, 9.879, 8.037], [8.587, 11.391, 1.898], [1.948, 1.257, 4.234], [3.428, 6.147, 4.399], [9.677, 6.182, 5.049], [5.187, 4.489, 0.902], [1.15, 3.01, 2.433], [2.593, 0.817, 9.087], [10.814, 8.976, 5.151], [3.218, 3.575, 4.04], [4.602, 3.527, 9.709], [10.765, 10.891, 3.21], [1.606, 3.679, 9.333], [9.509, 10.628, 6.516], [10.677, 8.53, 7.788], [7.629, 5.294, 9.887], [6.298, 5.405, 3.185], [7.679, 3.459, 7.422], [1.501, 1.084, 0.694], [9.707, 3.493, 9.34], [0.438, 5.702, 10.253], [3.86, 11.498, 3.854], [0.823, 3.538, 4.948], [7.735, 11.391, 8.243], [9.006, 5.861, 7.599], [5.211, 7.048, 1.594]], "Si": [[1.81, 2.81, 3.861], [8.734, 0.337, 7.07], [8.046, 6.357, 11.049], [6.546, 4.908, 4.673], [9.955, 1.887, 9.302], [3.665, 4.701, 5.119], [1.25, 4.396, 10.767], [0.472, 2.27, 1.182], [3.341, 9.907, 6.422], [6.035, 5.64, 1.622], [8.366, 11.131, 9.729], [6.779, 9.156, 11.413], [9.888, 9.07, 6.49], [10.234, 9.437, 3.716], [10.209, 0.014, 1.827], [4.913, 10.284, 4.135], [8.579, 6.549, 6.19], [7.654, 10.216, 2.597], [11.212, 6.83, 11.07], [10.941, 9.302, 9.187]]}}, "run_times": ["melt and quench on the learned potential PET-MAD-S 1.6 (with VASP's single points, to correct its pressure), 6 runs (98 to 103 atoms): 6,222 to 13,692 s each on 4 vCPUs (AMD EPYC).", "r²SCAN+rVV10 relaxation in VASP, 6 runs (98 to 103 atoms): 489 to 1,273 s each on 16 vCPUs (AMD EPYC, Intel Xeon).", "r²SCAN response to a field in VASP, 4 runs (98 to 103 atoms): 2,041 to 2,635 s each on 16 vCPUs (AMD EPYC).", "r²SCAN+rVV10 force constants in VASP, 4 runs (98 to 103 atoms): 999 to 2,065 s each on 16 vCPUs (AMD EPYC).", "r²SCAN+rVV10 elastic constants in VASP, 6 runs (98 to 103 atoms): 1,487 to 3,022 s each on 16 vCPUs (AMD EPYC, Intel Xeon).", "HSE06 levels in VASP, 4 runs (98 to 103 atoms): 219 to 275 s each on 16 vCPUs (AMD EPYC).", "r²SCAN optical spectrum in VASP, 4 runs (98 to 103 atoms): 737 to 1,140 s each on 16 vCPUs (AMD EPYC).", "r²SCAN response to a field in VASP (again, by damped steps, as the Born charges had missed their sum rule) (100 atoms): 3,167 s on 16 vCPUs (AMD EPYC)."]}